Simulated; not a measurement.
{"formula": "BiCuS2", "space_group": "Pnma", "property": "point defect", "of": {"defect": "interstitial Cu"}, "method": {"name": "HSE06 supercell at one k-point, with the atoms held where r²SCAN+rVV10 left them after a search in PBEsol, and corrected for its size", "program": "VASP 6.6.1, with our DFT code for the band gap and the permittivities, and pydefect 0.10.1 for the correction", "known_error": "This sort of defect wasn't checked systematically, but donors' levels deeper than 0.1 eV were 0.3 eV from measured ones on average, and anion vacancies' 0.5 eV."}, "notes": ["Charges from +3 to −1 were calculated, in a supercell of 64 atoms whose images lie 9.9 Å apart. There, at one mean-value k-point, away from Γ, VASP relaxed ten defect structures with PBEsol, and then, with r²SCAN+rVV10, the best at each charge that the defect held. A relaxation stops, often at its first step in the second functional, once it is predicted to gain under 4 meV more in the first or 8 meV in the second, and that gain is counted. One that runs out of steps may have up to 50 meV left. The size correction (after Kumagai and Oba) uses a static permittivity of 17 to 38 by axis.", "Where Cu has a partly filled d or f shell, its levels are less sure, since its structures and spins come from semilocal functionals, and a hybrid too can misplace such a shell.", "Each charge's spin was chosen at a k-point that splits degenerate levels, and in PBEsol unless another came close there, so a higher one may be the true one. Only its likeliest places were calculated, so a lower one may have been missed. Only the nearest neighbours are listed, so longer bonds may be left out.", "The remaining notes are on the crystal's structure and ground state.", "r²SCAN+rVV10 puts Cu's and Ag's filled d levels too high, so such a compound's gap is typically 0.6 to 1.1 eV too narrow, and can close.", "With spin–orbit coupling a gap in r²SCAN+rVV10 is usually too narrow, so it needn't be nearer the real one than the gap without."], "caution": "Some of these results are doubtful; see the notes after them.", "structure": {"cell": {"a": 6.18, "b": 3.891, "c": 14.362}, "sites": [["Bi", "4c", 0.2323, 0.25, 0.0623], ["Cu", "4c", 0.2443, 0.25, 0.8285], ["S", "4c", 0.1389, 0.25, 0.4011], ["S", "4c", 0.377, 0.25, 0.6804]], "relaxed_in": "r²SCAN+rVV10", "starting_structure": "a measured one from the Crystallography Open Database"}, "values": {"host_band_gap_eV": 1.3, "stable_charges": [1, 0], "transition_levels": [{"charges": "+1/0", "above_valence_band_eV": null, "below_conduction_band_eV": null}]}, "ground_state": {"method": "r²SCAN+rVV10", "program": "our DFT code", "energy_above_hull_meV_per_atom": 0, "magnetic_order": "none"}, "notes_on_the_results": {"notes": ["VASP then ran HSE06 on three of the defect's structures and on the perfect cell, with the atoms held. Those are the states that were stable in r²SCAN or might become so, with any other spin that lay lowest in PBEsol but that neither of the two could hold, and the hybrid hasn't tested any other charge. The valence-band top is the perfect cell's highest level, moved by r²SCAN's step from its k-point to the true top, and the gap of 1.3 eV is HSE06's by our DFT code. These values leave out spin–orbit coupling, which narrows the ground state's gap by 0.17 eV.", "A carrier is widely spread in the hybrid. In so small a cell its exchange with itself and the size correction then make its level too deep, so that isn't settled.", "As the Fermi level rises through the gap, the defect's charge goes from +1 to 0. (+1/0) isn't settled, and came out 1.05 eV above the valence-band top and 0.25 eV below the conduction-band bottom. No negative state was found to be stable in the gap.", "Counting from the valence-band top, the study from r²SCAN+rVV10's energies, in the same gap, has (+1/0) shallow, about 0.015 eV from the conduction-band bottom by a hydrogen-like model.", "At a charge of +1, it has 3 S at 2.23 to 2.33 Å and 2 Cu at 2.45 to 2.48 Å. At a charge of 0, with one unpaired electron and 36% of the atoms' spin on four Bi, it has 3 S at 2.22 to 2.34 Å and 2 Cu at 2.44 to 2.50 Å.", "At a charge of 0 a carrier has a wide orbital, which in so small a cell gains up to 0.09 eV too much by exchange with itself, so it may be bound that much less."]}, "run_times": {"this_property": ["Our DFT code, r²SCAN single point, 2 runs (16 atoms): 7 s (24 k-points) and 14 s (112 k-points) on 4 vCPUs (AMD EPYC).", "Our DFT code, r²SCAN single point with band energies, 2 runs (16 atoms, 80 k-points): 9 s (bands at 52 k-points) and 12 s (bands at 103 k-points) on 16 vCPUs (AMD EPYC).", "Our DFT code, r²SCAN single point with band energies, 2 runs (16 atoms): 16 s (80 k-points, bands at 22 k-points) and 18 s (64 k-points, bands at 4 k-points) on 4 vCPUs (AMD EPYC).", "Our DFT code, HSE06 single point with band energies (16 atoms, 64 k-points, bands at 5 k-points): 2.5 min on 32 vCPUs (AMD EPYC).", "Our DFT code, r²SCAN DFPT Γ-point phonons, permittivity and Born charges with their ground state (16 atoms, 80 k-points, 288-point k-mesh for the density and further k-points of its own for the field's response): 4.0 min on 16 vCPUs (AMD EPYC).", "pydefect, finite-size charge corrections, 12 runs: 2 to 3 s each on 4 vCPUs, summing to 28 s.", "Its runs, timed or not, include those on the perfect crystal, and the semilocal search for the defect's structures."]}}